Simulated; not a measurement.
{"formula": "C18H16N2O2S2", "space_group": "P-1", "property": "electric field gradients and quadrupole couplings", "method": {"name": "r²SCAN+rVV10", "program": "dft", "known_error": "In our tests on 74 crystals, 83 quadrupole couplings of various elements lay typically 10% from the measured ones, and within 25% four times in five, though small ones can be far off."}, "notes": ["The gradients are for atoms at rest. Vzz is the tensor's principal value of largest size. A coupling is the size of eQVzz/h, for the isotope's tabulated quadrupole moment Q (Stone, IAEA, INDC(NDS)-0833, 2021). A site's number counts its element's sites in the structure's order.", "Our tests had no ²H, and no ¹⁴N in a molecule. Where water or a CH₃, NH₃ or NH₄ group turns, a measured coupling is an average, and can be far smaller.", "The remaining notes are on the crystal's structure and ground state.", "In a crystal of molecules, the gap in r²SCAN+rVV10 was typically 35 to 45% narrower than by G₀W₀ in our tests."], "structure": {"cell": {"a": 7.677, "b": 7.661, "c": 15.21, "alpha": 82.64, "beta": 84.07, "gamma": 60.71}, "sites": [["C", "2i", 0.0131, 0.2412, 0.486], ["C", "2i", 0.0274, 0.7948, 0.671], ["C", "2i", 0.0661, 0.2797, 0.6229], ["C", "2i", 0.1051, 0.7596, 0.5827], ["C", "2i", 0.1501, 0.7901, 0.7338], ["C", "2i", 0.241, 0.3611, 0.9029], ["C", "2i", 0.2347, 0.2343, 0.8338], ["C", "2i", 0.2526, 0.9538, 0.1307], ["C", "2i", 0.2491, 0.0851, 0.9717], ["C", "2i", 0.2562, 0.8031, 0.1937], ["C", "2i", 0.2544, 0.9312, 0.0397], ["C", "2i", 0.2525, 0.2287, 0.5603], ["C", "2i", 0.2631, 0.6328, 0.1675], ["C", "2i", 0.2623, 0.7579, 0.0151], ["C", "2i", 0.267, 0.6083, 0.0781], ["C", "2i", 0.3022, 0.72, 0.561], ["C", "2i", 0.3446, 0.7513, 0.7107], ["C", "2i", 0.4227, 0.7147, 0.6243], ["H", "2i", 0.0028, 0.4263, 0.6487], ["H", "2i", 0.0894, 0.1636, 0.6771], ["H", "2i", 0.1046, 0.5061, 0.9053], ["H", "2i", 0.093, 0.8195, 0.8013], ["H", "2i", 0.0989, 0.3116, 0.797], ["H", "2i", 0.2543, 0.8188, 0.2637], ["H", "2i", 0.2649, 0.5185, 0.2181], ["H", "2i", 0.2659, 0.7425, 0.945], ["H", "2i", 0.2737, 0.4745, 0.0581], ["H", "2i", 0.2928, 0.3487, 0.5513], ["H", "2i", 0.3579, 0.6947, 0.4929], ["H", "2i", 0.3684, 0.3891, 0.8911], ["H", "2i", 0.3662, 0.1769, 0.7882], ["H", "2i", 0.3841, 0.0902, 0.5831], ["H", "2i", 0.4329, 0.7541, 0.7613], ["H", "2i", 0.4261, 0.3133, 0.3938], ["O", "2i", 0.0807, 0.7119, 0.433], ["O", "2i", 0.2326, 0.0628, 0.8865], ["N", "2i", 0.1945, 0.2053, 0.4757], ["N", "2i", 0.2572, 0.2405, 0.9873], ["S", "2i", 0.2251, 0.1479, 0.3003], ["S", "2i", 0.2395, 0.1759, 0.163]], "relaxed_in": "r²SCAN+rVV10", "starting_structure": "a measured one from the Crystallography Open Database"}, "values": {"sites": {"C1": {"Vzz_1e21_V_per_m2": -3.39, "asymmetry": 0.13}, "C2": {"Vzz_1e21_V_per_m2": -2.5, "asymmetry": 0.35}, "C3": {"Vzz_1e21_V_per_m2": 4.71, "asymmetry": 0.16}, "C4": {"Vzz_1e21_V_per_m2": 1.51, "asymmetry": 0.79}, "C5": {"Vzz_1e21_V_per_m2": 2.6, "asymmetry": 0.32}, "C6": {"Vzz_1e21_V_per_m2": 2.5, "asymmetry": 0.47}, "C7": {"Vzz_1e21_V_per_m2": 4.69, "asymmetry": 0.15}, "C8": {"Vzz_1e21_V_per_m2": -2.49, "asymmetry": 0.29}, "C9": {"Vzz_1e21_V_per_m2": -3.4, "asymmetry": 0.15}, "C10": {"Vzz_1e21_V_per_m2": 2.51, "asymmetry": 0.29}, "C11": {"Vzz_1e21_V_per_m2": 1.56, "asymmetry": 0.77}, "C12": {"Vzz_1e21_V_per_m2": 2.46, "asymmetry": 0.45}, "C13": {"Vzz_1e21_V_per_m2": 3.16, "asymmetry": 0.16}, "C14": {"Vzz_1e21_V_per_m2": 3.13, "asymmetry": 0.24}, "C15": {"Vzz_1e21_V_per_m2": 3.16, "asymmetry": 0.13}, "C16": {"Vzz_1e21_V_per_m2": 3.16, "asymmetry": 0.25}, "C17": {"Vzz_1e21_V_per_m2": 3.31, "asymmetry": 0.11}, "C18": {"Vzz_1e21_V_per_m2": 3.08, "asymmetry": 0.06}, "H1": {"Vzz_1e21_V_per_m2": 2.68, "asymmetry": 0.06, "isotope": "2H", "quadrupole_coupling_size_MHz": 0.185, "highest_NQR_line_MHz": 0.142}, "H2": {"Vzz_1e21_V_per_m2": 2.68, "asymmetry": 0.07, "isotope": "2H", "quadrupole_coupling_size_MHz": 0.185, "highest_NQR_line_MHz": 0.142}, "H3": {"Vzz_1e21_V_per_m2": 2.63, "asymmetry": 0.03, "isotope": "2H", "quadrupole_coupling_size_MHz": 0.182, "highest_NQR_line_MHz": 0.138}, "H4": {"Vzz_1e21_V_per_m2": 2.88, "asymmetry": 0.08, "isotope": "2H", "quadrupole_coupling_size_MHz": 0.199, "highest_NQR_line_MHz": 0.154}, "H5": {"Vzz_1e21_V_per_m2": 2.76, "asymmetry": 0.06, "isotope": "2H", "quadrupole_coupling_size_MHz": 0.191, "highest_NQR_line_MHz": 0.146}, "H6": {"Vzz_1e21_V_per_m2": 2.81, "asymmetry": 0.07, "isotope": "2H", "quadrupole_coupling_size_MHz": 0.194, "highest_NQR_line_MHz": 0.149}, "H7": {"Vzz_1e21_V_per_m2": 2.85, "asymmetry": 0.05, "isotope": "2H", "quadrupole_coupling_size_MHz": 0.197, "highest_NQR_line_MHz": 0.15}, "H8": {"Vzz_1e21_V_per_m2": 2.89, "asymmetry": 0.06, "isotope": "2H", "quadrupole_coupling_size_MHz": 0.2, "highest_NQR_line_MHz": 0.153}, "H9": {"Vzz_1e21_V_per_m2": 2.74, "asymmetry": 0.07, "isotope": "2H", "quadrupole_coupling_size_MHz": 0.189, "highest_NQR_line_MHz": 0.145}, "H10": {"Vzz_1e21_V_per_m2": 2.7, "asymmetry": 0.04, "isotope": "2H", "quadrupole_coupling_size_MHz": 0.187, "highest_NQR_line_MHz": 0.142}, "H11": {"Vzz_1e21_V_per_m2": 2.86, "asymmetry": 0.06, "isotope": "2H", "quadrupole_coupling_size_MHz": 0.197, "highest_NQR_line_MHz": 0.151}, "H12": {"Vzz_1e21_V_per_m2": 2.7, "asymmetry": 0.03, "isotope": "2H", "quadrupole_coupling_size_MHz": 0.187, "highest_NQR_line_MHz": 0.141}, "H13": {"Vzz_1e21_V_per_m2": 2.69, "asymmetry": 0.06, "isotope": "2H", "quadrupole_coupling_size_MHz": 0.186, "highest_NQR_line_MHz": 0.143}, "H14": {"Vzz_1e21_V_per_m2": 2.67, "asymmetry": 0.04, "isotope": "2H", "quadrupole_coupling_size_MHz": 0.184, "highest_NQR_line_MHz": 0.14}, "H15": {"Vzz_1e21_V_per_m2": 2.84, "asymmetry": 0.05, "isotope": "2H", "quadrupole_coupling_size_MHz": 0.196, "highest_NQR_line_MHz": 0.15}, "H16": {"Vzz_1e21_V_per_m2": 2.79, "asymmetry": 0.07, "isotope": "2H", "quadrupole_coupling_size_MHz": 0.193, "highest_NQR_line_MHz": 0.148}, "O1": {"Vzz_1e21_V_per_m2": 16.3, "asymmetry": 0.74, "isotope": "17O", "quadrupole_coupling_size_MHz": 10.1, "highest_NQR_line_MHz": 2.8}, "O2": {"Vzz_1e21_V_per_m2": 16.5, "asymmetry": 0.75, "isotope": "17O", "quadrupole_coupling_size_MHz": 10.2, "highest_NQR_line_MHz": 2.81}, "N1": {"Vzz_1e21_V_per_m2": -6.68, "asymmetry": 0.44, "Vzz_axis": "at 45° to its shortest bond (to C)", "isotope": "14N", "quadrupole_coupling_size_MHz": 3.3, "highest_NQR_line_MHz": 2.84}, "N2": {"Vzz_1e21_V_per_m2": -6.38, "asymmetry": 0.49, "Vzz_axis": "at 45° to its shortest bond (to C)", "isotope": "14N", "quadrupole_coupling_size_MHz": 3.15, "highest_NQR_line_MHz": 2.75}, "S1": {"Vzz_1e21_V_per_m2": -23.5, "asymmetry": 0.79, "isotope": "33S", "quadrupole_coupling_size_MHz": 39.5, "highest_NQR_line_MHz": 21.7}, "S2": {"Vzz_1e21_V_per_m2": -24.4, "asymmetry": 0.79, "isotope": "33S", "quadrupole_coupling_size_MHz": 40.9, "highest_NQR_line_MHz": 22.5}}}, "ground_state": {"method": "r²SCAN+rVV10", "program": "dft", "energy_above_hull_meV_per_atom": 226, "magnetic_order": "none"}, "notes_on_the_results": {"notes": ["By Löwdin's projections, N1's p orbital along the axis of Vzz holds 1.54 electrons, and the two across it 1.19 each on average; N2's p orbital along the axis of Vzz holds 1.53 electrons, and the two across it 1.20 each on average. These counts move charge from anions to cations, so they compare only between sites with like neighbours, and to about 0.03 electron. In our tests such counts followed large changes of a gradient, but not always those of about 10%.", "The remaining notes are on the crystal's structure and ground state.", "Its volume ends 7% smaller than in the measured structure from which it began. The calculation leaves out thermal and zero-point expansion."]}, "run_times": {"this_property": ["r²SCAN+rVV10 single point with electric field gradients (80 atoms, 60 k-points): 46 s on 16 vCPUs (Intel Xeon).", "r²SCAN+rVV10 single point (80 atoms, 60 k-points): 1.9 min on 16 vCPUs (Intel Xeon).", "Together these used 43 vCPU-minutes."]}}